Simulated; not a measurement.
{"formula": "Mg3Cu5", "space_group": "P4/mmm", "property": "Bader charges", "method": {"name": "r²SCAN, with Bader's analysis of the density", "program": "our DFT code", "known_error": "In our tests on over 100 crystals, our DFT code's and VASP's mean charges of an element differed by 0.01 e in the median, and by about 0.3 e at most, in perchlorates, where our DFT code's match a calculation with all the electrons."}, "notes": ["Sites are numbered by element in the order of the structure's list, and are given only where an element's atoms differ by 0.05 e or more.", "A Bader charge is not an oxidation state: in a salt it's usually smaller, and in an alloy it also counts how the atoms share the space.", "Our own script averages the atoms' charges, and gives any maximum of the density on a bond between two like atoms of a non-metal or metalloid to those atoms.", "Electrons between the atoms, as in an electride, count as an atom's unless the density has a maximum there."], "structure": {"cell": {"a": 3.073, "c": 12.015}, "sites": [["Mg", "1a", 0, 0, 0], ["Mg", "2h", 0.5, 0.5, 0.3671], ["Cu", "1b", 0, 0, 0.5], ["Cu", "2g", 0, 0, 0.2339], ["Cu", "2h", 0.5, 0.5, 0.1341]], "relaxed_in": "r²SCAN", "starting_structure": "a calculated one from the Open Quantum Materials Database"}, "values": {"mean_charges_e": {"Mg": 1.56, "Cu": -0.94}, "charges_of_unlike_sites_e": {"Cu1": -1.59, "Cu2": -0.76, "Cu3": -0.78}, "mean_basin_volumes_Å3": {"Mg": 5.7, "Cu": 19.3}}, "ground_state": {"method": "r²SCAN", "program": "our DFT code", "energy_above_hull_meV_per_atom": 88, "magnetic_order": "none"}, "run_times": {"this_property": ["Our DFT code, r²SCAN single point with Bader charges (8 atoms, 768 k-points): 24 s on 4 vCPUs (AMD EPYC)."]}}